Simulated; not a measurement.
{"formula": "PbZrO3", "space_group": "Pbam", "property": "point defect", "of": {"defect": "F on O's site", "site": ["O", "4g", 0.1987, 0.9031, 0]}, "method": {"name": "HSE06 supercell at one k-point, with the atoms relaxed from where r²SCAN left them after a search in PBEsol, and corrected for its size, with r²SCAN's changes of energy in a larger supercell of 160 atoms", "program": "VASP 6.6.1, with our DFT code for the band gap and the permittivities, and pydefect 0.10.1 for the correction", "known_error": "Twenty donors' levels were 0.13 eV from measured ones on average, but the eight deeper than 0.1 eV were 0.3 off and the worst 1.2; those tests had no larger supercell and no relaxation in the hybrid."}, "notes": ["The study in r²SCAN has these doubts. A charge more negative than −1 would be unusual for this defect, and isn't counted. Its last electrons may be trapped on the host's atoms beside it. Whether a charge more negative than −1 is stable isn't known, since that turns on an energy that this method can't give. The hybrid started only from its structures, so a level beside a charge of −3 isn't settled here either.", "Only the nearest neighbours are listed, so longer bonds may be left out. An element's sites are numbered in the order in which the structure lists them.", "In such a compound of Pb, HSE06's gap may be too wide as well as too narrow, and the levels' depths err with it.", "The remaining notes are on the crystal's structure and ground state.", "The gap in r²SCAN is typically 20 to 30% too narrow, by our tests.", "With spin–orbit coupling a gap in r²SCAN is usually too narrow, so it needn't be nearer the real one than the gap without."], "caution": "Some of these results are doubtful; see the notes after them.", "structure": {"cell": {"a": 5.917, "b": 11.825, "c": 8.221}, "sites": [["Pb", "4g", 0.2027, 0.1302, 0], ["Pb", "4h", 0.1936, 0.1243, 0.5], ["Zr", "8i", 0.2397, 0.3762, 0.2504], ["O", "4e", 0, 0, 0.2964], ["O", "4f", 0, 0.5, 0.269], ["O", "4g", 0.1987, 0.9031, 0], ["O", "4h", 0.2233, 0.8444, 0.5], ["O", "8i", 0.0328, 0.2383, 0.2205]], "relaxed_in": "r²SCAN", "starting_structure": "a measured one from the Crystallography Open Database"}, "values": {"host_band_gap_eV": 3.89, "stable_charges": [1, -1], "further_charges_may_be_stable": true, "transition_levels": [{"charges": "+1/-1", "above_valence_band_eV": 3.63, "below_conduction_band_eV": 0.26}]}, "ground_state": {"method": "r²SCAN", "program": "our DFT code", "energy_above_hull_meV_per_atom": 34, "magnetic_order": "none"}, "notes_on_the_results": {"notes": ["Charges from +1 to −3 were calculated, in a supercell of 80 atoms whose images lie 10.1 Å apart. There, at one mean-value k-point, away from Γ, VASP relaxed 45 defect structures with PBEsol, and then, with r²SCAN, the best at each charge that the defect held. A relaxation stops, often at its first step in the second functional, once it is predicted to gain under 4 meV more in the first or 8 meV in the second, and that gain is counted. One that runs out of steps may have up to 50 meV left. The size correction (after Kumagai and Oba) uses a static permittivity of 45 to 153 by axis. Each of three sites of O had its own search through the charges. The numbers here are for the site O3, on which the defect costs least in r²SCAN, to within 0.05 eV, at a charge of −3. Of the five sites that O has, only three were calculated.", "VASP then relaxed the perfect cell and six of the defect's structures in HSE06, on the same lattice. The perfect cell's atoms moved by up to 0.04 Å, which gained 0.04 eV, and the defect's structures were given the same moves beforehand. The valence-band top is the perfect cell's highest level, moved by r²SCAN's step from its k-point to the true top. The gap of 3.89 eV is HSE06's by our DFT code on r²SCAN's structure, plus the 0.03 eV by which relaxing widened it at the cell's k-point. These values leave out spin–orbit coupling, which narrows the ground state's gap by 0.29 eV.", "With r²SCAN, VASP also relaxed the states that are stable or nearly so in a larger supercell, of 160 atoms whose images lie 14.4 Å apart, and corrected them likewise. That changed their energies by −0.01 eV at +1, +0.09 eV at 0, +0.03 eV at −1, +0.11 eV at −2 and +0.11 eV at −3. HSE06 wasn't run in that cell, and its energies at those charges are given the same changes.", "As the Fermi level rises through the gap, the defect's charge seems to go from +1 to −1, then −3. (+1/−1) lies 3.63 eV above the valence-band top and 0.26 eV below the conduction-band bottom. It takes more than one electron at once (negative U), and there the charge 0 lies 0.25 eV higher by a hydrogen-like estimate. (−1/−3) isn't settled, and came out 3.64 eV above the valence-band top and 0.25 eV below the conduction-band bottom. It takes more than one electron at once (negative U), and there the charge −2 lies 0.42 eV higher.", "Counting from the valence-band top, the study from r²SCAN's energies, in HSE06's gap of 3.86 eV on r²SCAN's structure, has (+1/−1) at 3.56 eV; (−1/−3) at 3.57 eV. Not all of that study's levels are settled.", "At a charge of +1, it has 2 Zr at 2.21 Å, where O had 2 Zr at 2.11 Å and 1 Pb at 2.38 Å (of which 1 Pb is now 2.82 Å away). At a charge of −1, it has 2 Zr at 2.23 Å, 2 O at 2.57 Å and 2 Pb at 2.59 to 2.67 Å, where O had 2 Zr at 2.11 Å and 1 Pb at 2.38 Å (of which 1 Pb is now 3.27 Å away), and lies 1.3 Å off the site. At a charge of −3, it has 2 Zr at 2.25 Å, 2 O at 2.61 Å and 1 Pb at 2.69 Å, where O had 2 Zr at 2.11 Å and 1 Pb at 2.38 Å (of which 1 Pb is now 3.21 Å away), and lies 1.1 Å off the site.", "The defect's own relaxation in HSE06 gained 0.03 eV at +1, 0.02 eV at 0, 0.03 eV at −1, 0.03 eV at −2 and 0.04 eV at −3.", "The following capture's numbers are only for information, and aren't settled, since one of its two states isn't counted as stable. At a charge of −3 the defect can capture a hole from the valence-band top, which frees 3.21 eV. The atoms then move, by 5.0 amu^½ Å in mass-weighted distance, and give 0.79 eV to phonons, so the emission peaks at 2.42 eV. Of that relaxation, 0.30 eV is the correction for the cell's size, mostly for the ions' polarisation beyond it. The motion and its forces are only those within the cell. By the forces that set off that motion, the phonons' mean energy is 43 meV, and so the Huang–Rhys factor is 19. That makes the band 0.43 eV wide at half its height in the cold, and 0.53 eV at 300 K. The two states' parabolas cross 1.9 eV up, which is the classical barrier to capture without light. Any error in HSE06's gap passes into these energies. This capture is at the level (−2/−3), 3.21 eV above the valence-band top and 0.67 eV below the conduction-band bottom. That isn't among the levels above, since the state at a charge of −2 misses being stable by 0.42 eV where it comes nearest. In that state, with one unpaired electron and 52% of the atoms' spin on two Pb, it has 2 Zr at 2.26 Å, 2 O at 2.61 Å and 1 Pb at 2.68 Å, where O had 2 Zr at 2.11 Å and 1 Pb at 2.38 Å (of which 1 Pb is now 3.29 Å away), and lies 1.1 Å off the site.", "At a charge of −3 at least one starting structure didn't settle, or rearranged the whole cell, and is left out. That near the conduction-band bottom, and at so high a charge, (−1/−3) may not lie in the gap at all, given the error of the correction for the cell's size.", "The levels on the other sites are only for information, and are from r²SCAN's energies in the first supercell, counted from HSE06's valence-band top. On O1 it costs 0.24 eV less in mid-gap, and has (+1/0) at 3.69 eV; (0/−1) at 3.84 eV. On O2 it costs 0.01 eV less in mid-gap, and has (+1/0) at 3.62 eV; (0/−1) at 3.63 eV.", "The remaining notes are on the crystal's structure and ground state.", "The ground state's band edges weren't searched for again with spin–orbit coupling, so its gap with that may be too wide."]}, "run_times": {"this_property": ["Our DFT code, r²SCAN single point (40 atoms, 16 k-points): 17 s on 4 vCPUs (AMD EPYC).", "Our DFT code, HSE06 single point with band energies (40 atoms, 18 k-points, bands at 5 k-points): 3.3 min on 32 vCPUs (AMD EPYC).", "Our DFT code, r²SCAN single point with band energies (40 atoms, 32 k-points, bands at 4 k-points): 9 s on 16 vCPUs (AMD EPYC).", "Our DFT code, r²SCAN DFPT Γ-point phonons, permittivity and Born charges with their ground state (40 atoms, 16 k-points, further k-points of its own for the field's response): 2.6 min on 16 vCPUs (AMD EPYC).", "Our DFT code, r²SCAN DFPT Γ-point phonons with their ground state (40 atoms, 72 k-points): 5.9 min on 16 vCPUs (AMD EPYC).", "pydefect, finite-size charge corrections, 66 runs: 2 to 6 s each on 4 vCPUs, summing to 3.0 min.", "Its runs, timed or not, include those on the perfect crystal, and the semilocal search for the defect's structures."]}}